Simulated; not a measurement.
{"formula": "MnTa3S6", "space_group": "P6_322", "property": "band gap", "method": {"name": "HSE06, without phonons or spin–orbit coupling", "program": "dft", "known_error": "In our tests HSE06 left no gap in two magnets that are measured to have one of about 1 eV or more."}, "notes": ["The calculation keeps the crystal's symmetry, so it could miss a gap that needs orbitals or charges to order, or atoms to pair.", "The remaining notes are on the crystal's structure and ground state.", "Without a U, r²SCAN can turn an insulating sulfide or selenide with moments into a metal, as r²SCAN did GaV₄S₈ in our tests, though most such metals had no gap in HSE06 either.", "r²SCAN can give a metal moments that are too large, or that the real one lacks, and can choose the wrong order."], "structure": {"cell": {"a": 5.788, "c": 12.638}, "sites": [["Mn", "2c", "1/3", "2/3", 0.25], ["Ta", "2a", 0, 0, 0], ["Ta", "4f", "1/3", "2/3", 0.5011], ["S", "12i", -0.0023, 0.3304, 0.1232]], "relaxed_in": "r²SCAN", "starting_structure": "a calculated one from the Materials Project"}, "values": {"band_gap_eV": 0.0}, "measured": ["Measured: band gap 0 eV (metallic, no gap)."], "ground_state": {"method": "r²SCAN", "program": "dft", "energy_above_hull_meV_per_atom": 0, "band_gap_eV": 0.0, "band_gap_with_spin_orbit_eV": 0.0, "magnetic_order": "ferromagnetic"}, "notes_on_the_results": {"notes": ["Neither spin has a gap at the Fermi level in HSE06."]}, "run_times": {"this_property": ["HSE06 single point with band energies (20 atoms, 75 k-points, bands at 6 k-points, spin-polarised): 3.4 min on 16 vCPUs (AMD EPYC).", "HSE06 single point with band energies (20 atoms, 75 k-points, bands at 6 k-points, spin-polarised): 2.2 min on 32 vCPUs (AMD EPYC).", "PBEsol+U single point, 2 runs (20 atoms, 18 k-points, spin-polarised): 16 s each on 4 vCPUs (AMD EPYC).", "PBEsol+U search for the lowest filling of the orbitals (20 atoms, 18 k-points, spin-polarised, light settings): 77 s on 4 vCPUs (AMD EPYC).", "Together these used 2.2 vCPU-hours."]}}